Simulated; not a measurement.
{"formula": "LaHfTaO6", "space_group": "P-31c", "property": "Bader charges", "method": {"name": "r²SCAN, with Bader's analysis of the density", "program": "our DFT code", "known_error": "In our tests on over 100 crystals, our DFT code's and VASP's mean charges of an element differed by 0.01 e in the median, and by about 0.3 e at most, in perchlorates, where our DFT code's match a calculation with all the electrons."}, "notes": ["A Bader charge is not an oxidation state: in a salt it's usually smaller, and in an alloy it also counts how the atoms share the space.", "Our own script averages the atoms' charges, and gives any maximum of the density on a bond between two like atoms of a non-metal or metalloid to those atoms.", "The values leave out spin–orbit coupling.", "The remaining notes are on the crystal's structure and ground state.", "In a wide-gap oxide of Ti, V, Nb, Ta, Mo or W, the gap in r²SCAN is typically 0 to 15% below the measured edge of absorption, by our tests."], "structure": {"cell": {"a": 5.393, "c": 10.236}, "sites": [["La", "2b", 0, 0, 0], ["Hf", "2c", "1/3", "2/3", 0.25], ["Ta", "2d", "2/3", "1/3", 0.25], ["O", "12i", 0.0122, 0.3745, 0.6424]], "relaxed_in": "r²SCAN", "starting_structure": "a calculated one from the Alexandria database"}, "values": {"mean_charges_e": {"La": 2.3, "Hf": 2.69, "Ta": 3.01, "O": -1.33}, "mean_basin_volumes_Å3": {"La": 19.4, "Hf": 9.9, "Ta": 9.0, "O": 15.1}}, "ground_state": {"method": "r²SCAN", "program": "our DFT code", "energy_above_hull_meV_per_atom": 49, "magnetic_order": "none"}, "run_times": {"this_property": ["Our DFT code, r²SCAN single point with Bader charges (18 atoms, 196 k-points): 27 s on 4 vCPUs (AMD EPYC)."]}}